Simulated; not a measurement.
{"formula": "Rb2NaFeOF5", "space_group": "I4mm", "property": "refractive index and optical absorption", "method": {"name": "r²SCAN+U by independent particles, moved to HSE06's gap, without excitons, local fields, phonons or spin–orbit coupling", "program": "dft", "known_error": "We have no test on magnets, and in our tests on 54 other crystals with direct gaps over 1.2 eV, it missed the refractive index measured below the gap by 3% on average."}, "notes": ["In a magnet one shift for all transitions is crude, and those within an ion's own shell, which colour many such crystals, are missing.", "The onsets share the error of HSE06's gap. In our tests on 44 magnetic insulators of 3d metals, HSE06 missed the measured gap, mostly an edge of absorption, by 0.7 eV on average, and was usually too wide.", "The remaining notes are on the crystal's structure and ground state.", "In our tests on five chlorides and bromides, the gap in r²SCAN with a U was up to 1.5 eV too narrow. We have tested no fluoride, whose gap may be several eV too narrow.", "r²SCAN+U can choose the wrong magnetic order, or give one to a crystal that really has none."], "caution": "Some of these results are doubtful; see the notes after them.", "values": {"refractive_index_at_long_wavelengths": 1.59, "electronic_permittivity": 2.54, "refractive_index_at_589_nm": 1.62, "refractive_index_at_589_nm_by_polarisation": {"across c": 1.54, "along c": 1.78}, "birefringence_at_long_wavelengths": 0.214, "birefringence_at_589_nm": 0.246, "abbe_number": 29, "onset_of_direct_absorption_at_1_per_μm_eV": 3.8, "onset_above_band_gap_eV": 0.22, "onset_of_direct_absorption_at_10_per_μm_eV": 5.12, "direct_absorption_at_589_nm_per_μm": 0, "efficiency_of_an_ideal_solar_cell_0.5_μm_thick_by_direct_absorption_percent": 0.3}, "structure": {"cell": {"a": 5.978, "c": 8.274}, "sites": [["Rb", "4b", 0, 0.5, 0], ["Na", "2a", 0, 0, 0.2475], ["Fe", "2a", 0, 0, 0.7393], ["O", "2a", 0, 0, 0.5388], ["F", "2a", 0, 0, 0.9705], ["F", "8c", 0.2304, 0.2304, 0.7535]], "relaxed_in": "r²SCAN+U (U = 2.5 eV on Fe)", "starting_structure": "a calculated one from the Open Quantum Materials Database"}, "ground_state": {"method": "r²SCAN+U", "program": "dft", "energy_above_hull_meV_per_atom": 84, "magnetic_order": "antiferromagnetic", "kind_of_order_is_decided_in_this_method": false}, "notes_on_the_results": {"notes": ["Every transition is moved up by 1.66 eV, which makes the least direct gap 3.69 eV, as in HSE06. The band gap in HSE06 is 3.58 eV, and without phonons nothing is absorbed between the two.", "The transition across r²SCAN+U's least direct gap is forbidden or nearly so: its Kane energy 2|p|²/m is under 0.01 eV. The first transition at that point whose mean Kane energy is 1 eV or more lies 1.95 eV higher.", "The polarisations' onsets lie close together: their spread, from where one reaches 1 per μm to where all do, is 0.02 eV.", "Up to 11 eV, the mean ε₂, smoothed by 0.1 eV, has 6 peaks, of which the lowest in energy and the most prominent are 0.27 at 4.1 eV, 4.2 at 5.5 eV, 2.3 at 6.4 eV and 2.0 at 9.0 eV.", "The order of its spins splits polarisations that the given structure makes alike, so the spread of the onsets is unsure, and the birefringence may owe something to that order.", "The remaining notes are on the crystal's structure and ground state.", "The magnetic order is undecided, since the lowest states are too close to rank with confidence.", "The gap depends on the order: in r²SCAN+U and on the same k-points, another state, with a net moment of 4.0 μB per formula unit, has a gap that is 0.25 eV narrower."]}, "run_times": {"this_property": ["HSE06 single point (20 atoms, 32 k-points, spin-polarised): 79 s on 16 vCPUs (Intel Xeon).", "r²SCAN+U single point with independent-particle optics (20 atoms, 192 k-points, 96-point k-mesh for the optics, 157 bands, k·p interpolation between the k-points, spin-polarised): 68 s on 16 vCPUs (Intel Xeon).", "r²SCAN+U single point with independent-particle optics (20 atoms, 192 k-points, 1 k-point for the optics, 40 empty bands, spin-polarised): 56 s on 16 vCPUs (AMD EPYC).", "Together these used 54 vCPU-minutes."]}}